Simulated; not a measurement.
{"series": "Ti(N(CH3)2)2(C2H5)Cl*, on the clean faces of conductors", "what_changes": "the face", "about": "These values are gathered from the members' own records, and the series may have further members that aren't given here. A pair of members is compared in the methods that have both. The methods disagree on it if two put it in opposite orders, each by more than any stated margin, and it's otherwise too close to tell if one is within that margin. Signs are counted likewise. A percentage is null where the mean size is within the margin. Agreement between methods doesn't show that they're right.", "quantities": [{"quantity": "the energy of Ti(solid) + 6 CH4(g) + 2 NH3(g) + HCl(g) → Ti(N(CH3)2)2(C2H5)Cl* + 7 H2(g), in eV", "methods_and_checks": ["Plane-wave PAW DFT. rev-vdW-DF2 made the structures and vibrations, from starts that learned potentials proposed, and r²SCAN+rVV10, optB88-vdW and RPBE are single points on those structures. optB88-vdW is close kin to rev-vdW-DF2, so their agreement shows little, and RPBE has no dispersion, so it binds large fragments too weakly. A star marks what is adsorbed. Each fragment is alone in its cell on a clean face, where a film that grows is crowded and rough. Energies are electronic, with no zero-point energy unless they say so. Against 9 binding energies of H, O and small molecules on Ru, Rh and Ir, derived from measurements, the mean absolute error was 0.33 eV (29% of the mean size) in rev-vdW-DF2, 0.49 (43%) in r²SCAN+rVV10, 0.33 (29%) in optB88-vdW and 0.29 (25%) in RPBE. In rev-vdW-DF2, all of them were too strong. RPBE's error is mostly that of NH₃ and two alkanes, which it binds too weakly or not at all. In rev-vdW-DF2, 7 differences between them of over 0.2 eV (0.61 on average) were 25% off, and 100% had the right sign. So rev-vdW-DF2 missed our pass mark (0.2 eV and 25%, with differences under 50% off and 85% right in sign). Trends between faces are barely tested. No measured case had a halogen, a precursor or a large ligand, or was on Mo or a compound. In all 26 whole reactions that were checked against tabulated enthalpies (of metal halides, carbonyls and RuO₄), all four methods put the way from the gaseous precursor to the film too far uphill, by a mean 1.6 to 1.9 eV a molecule (47% to 57% of the mean size). Their spread doesn't show this error, and how it's shared among the steps is unknown."], "members": [{"member": "Al₃Ti(110)", "rev-vdW-DF2": 0.83, "r²SCAN+rVV10": 1.11, "optB88-vdW": 0.52, "RPBE": 4.26}, {"member": "γ-TiAl(110)", "rev-vdW-DF2": 0.61, "r²SCAN+rVV10": 0.84, "optB88-vdW": 0.27, "RPBE": 3.93}], "agreement": {"margin": 0.05, "all methods but RPBE": {"on_each_member's_sign": {"agree": 2, "disagree": 0}, "on_each_pair's_order": {"agree": 1, "disagree": 0}}, "all methods": {"on_each_member's_sign": {"agree": 2, "disagree": 0}, "on_each_pair's_order": {"agree": 1, "disagree": 0}}, "r²SCAN+rVV10 against rev-vdW-DF2": {"on_each_member's_sign": {"agree": 2, "disagree": 0}, "on_each_pair's_order": {"agree": 1, "disagree": 0}, "mean_difference": 0.255, "mean_absolute_difference_as_percent_of_the_mean_size": 35.4, "mean_absolute_difference_in_changes_between_members_as_percent_of_their_mean_size": 22.7}, "optB88-vdW against rev-vdW-DF2": {"on_each_member's_sign": {"agree": 2, "disagree": 0}, "on_each_pair's_order": {"agree": 1, "disagree": 0}, "mean_difference": -0.325, "mean_absolute_difference_as_percent_of_the_mean_size": 45.1, "mean_absolute_difference_in_changes_between_members_as_percent_of_their_mean_size": 13.6}, "RPBE against rev-vdW-DF2": {"on_each_member's_sign": {"agree": 2, "disagree": 0}, "on_each_pair's_order": {"agree": 1, "disagree": 0}, "mean_difference": 3.38, "mean_absolute_difference_as_percent_of_the_mean_size": 468.8, "mean_absolute_difference_in_changes_between_members_as_percent_of_their_mean_size": 50.0}}}]}